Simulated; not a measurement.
{"reaction": "Hf(MeCp)(NEt2)3 → Hf(MeCp)(NEt2)2 + NEt2", "what": "Loss of NEt2 from tris(diethylamido)(methylcyclopentadienyl)hafnium as a radical, in the gas", "ligands": {"MeCp": "methylcyclopentadienyl", "NEt2": "diethylamido"}, "about": "Each species is calculated as one uncharged molecule in vacuum, in its lowest form found, whatever its form in a real solid, liquid or vapour. Molecules are chosen to fill series, and some have never been made.", "series": ["Loss of NEt2 from M(MeCp)(NEt2)3 as a radical, in the gas", "Loss of X from Hf(MeCp)X3 as a radical, in the gas", "Loss of NEt2 from Hf(NEt2)3Z as a radical, in the gas"], "method": {"program": "The DFT code, in Gaussian basis sets, with all electrons and scalar relativity (X2C).", "structures": "Shapes, conformers and spins were searched with the learned potential OrbMol-v2. The lowest few of each spin were then relaxed in PBE0-D3(BJ), which also gave the harmonic vibrations. That used x2c-TZVPPall on C and H, and the energies' basis on other atoms.", "energies": "Single points on those structures, each with a search for lower electronic states, in x2c-TZVPPall (quadruple zeta from K on) with added diffuse functions, and with no counterpoise correction. Open shells are unrestricted, and so is a singlet where that lowers it. Each species has the spin that is lowest in ωB97M-V, which is the main method. ωB97M(2) is a double hybrid. Its second-order term can fail badly for a partly filled d shell, above all in the first row.", "thermal_terms": "An ideal gas at 1 bar, of rigid rotors with PBE0-D3(BJ)'s unscaled harmonic vibrations. The entropy of modes under about 100 cm⁻¹ is damped by Grimme's formula. Only one conformer counts, so entropies and free energies of floppy molecules are rough. All the methods share these terms, and the spin–orbit shift.", "charges_and_bond_orders": "Intrinsic charges and spin populations come from the DFT code's own form of intrinsic atomic orbitals, and bond orders are Wiberg–Mayer indices in similar orbitals.", "spin_orbit_coupling": "Its shift is that of self-consistent two-component PBE0, in a triple-zeta basis with spin–orbit core potentials on heavy atoms. A light degenerate radical has its first-order lowering instead, and a free F, Cl or Br atom has its hydride's shift plus that lowering (an atom's from the DFT code's built-in PBE atom)."}, "check_against_measurements": "This reaction counts as unchecked, as the check had too few cases like it. On 30 measured transition metals' bond enthalpies (nearly all to F, Cl or methyl, and none of them to Zr or Hf), ωB97M-V is off by a mean of 18 kJ/mol (4.8%), and passes the marks that were set beforehand.", "check_of_the_search": "Of 139 random reactions that were searched again, with 2.5 times the effort and other random starts, 0 of 263 species and 2 of 32 saddles came out over 4 kJ/mol lower. The largest fall in a barrier was 41 kJ/mol (13%). The reaction enthalpies moved by a mean of 0.1 kJ/mol (0.04%). That leaves out 1 whose repeat hadn't ended.", "products_less_reactants": {"enthalpy_at_298_K_kJ_per_mol": {"ωB97M-V": 374.6, "PBE0-D3(BJ)": 351.3, "r²SCAN-D4": 341.1, "ωB97M(2)": 379.6}, "agreement": "The 4 values agree on its sign. They span 39 kJ/mol, or 10% of ωB97M-V's.", "its_parts_kJ_per_mol": {"ωB97M-V electronic energy": 388.5, "spin–orbit shift": 0.0, "PBE0-D3(BJ) zero-point energy": -16.7, "heating to 298 K": 2.8}, "PBE0-D3(BJ)_entropy_at_298_K_J_per_mol_K": 228, "ωB97M-V_Gibbs_energy_at_1_bar_kJ_per_mol": {"298 K": 306, "500 K": 261, "700 K": 217}, "D3(BJ)_dispersion's_part_of_PBE0's_value_kJ_per_mol": 43.5}, "the_broken_bond_in_PBE0-D3(BJ)": {"ligand": "NEt2", "distances_Å": {"Hf–N": 2.063}, "bond_order": 0.92, "relaxed_force_constant_N_per_m": 274, "ligand's_intrinsic_charge_e": -0.35, "ligand's_Bader_charge_e": -0.62, "electronic_energy_to_part_the_unrelaxed_fragments_kJ_per_mol": 404, "their_relaxation_afterwards_kJ_per_mol": {"the rest": -22, "the ligand": -17}}, "ceilings_on_the_rate": {"method": "A rough ceiling, as no path was searched: the equilibrium constant, times the rate at which the two products would rejoin if every collision of hard spheres 5 Å across did so, and at most kT/h. A barrier to rejoining, a change of spin or the need to line up makes the real rate lower, perhaps by powers of ten. It's the forward rate alone, in the high-pressure limit, so a small molecule at a reactor's pressure can be far slower, and a surface far faster. The rates aren't checked against measurements, and an error of 10 kJ/mol changes one 8-fold at 300 °C. The methods share their entropies, whose error can be tenfold too, and isn't in the spread.", "200 °C": {"log10_of_the_rate_per_s": {"ωB97M-V": -19.8, "PBE0-D3(BJ)": -17.2, "r²SCAN-D4": -16.1, "ωB97M(2)": -20.4}, "spread_across_methods_in_powers_of_ten": 4.3, "in_ωB97M-V": {"set_by": "the products' parting", "ΔH_kJ_per_mol": 373, "log10_of_the_prefactor_of_exp(−ΔH/RT)_per_s": 21.4}}, "300 °C": {"log10_of_the_rate_per_s": {"ωB97M-V": -12.7, "PBE0-D3(BJ)": -10.5, "r²SCAN-D4": -9.6, "ωB97M(2)": -13.1}, "spread_across_methods_in_powers_of_ten": 3.5, "in_ωB97M-V": {"set_by": "the products' parting", "ΔH_kJ_per_mol": 372, "log10_of_the_prefactor_of_exp(−ΔH/RT)_per_s": 21.2}}, "400 °C": {"log10_of_the_rate_per_s": {"ωB97M-V": -7.7, "PBE0-D3(BJ)": -5.9, "r²SCAN-D4": -5.1, "ωB97M(2)": -8.1}, "spread_across_methods_in_powers_of_ten": 3.0, "in_ωB97M-V": {"set_by": "the products' parting", "ΔH_kJ_per_mol": 371, "log10_of_the_prefactor_of_exp(−ΔH/RT)_per_s": 21.1}}}, "species": [{"species": "Hf(MeCp)(NEt2)3", "name": "tris(diethylamido)(methylcyclopentadienyl)hafnium", "formula": "C18H37HfN3", "spin": "singlet", "starts_relaxed": {"by the learned potential": 64, "by DFT, until clearly higher": 2}, "in_PBE0-D3(BJ)": {"bonds_to_the_centre": [{"ligand": "MeCp", "count": 1, "binds": "by 5 of its 5 possible donor atoms", "distances_Å": {"Hf–C": [2.533, 2.537, 2.545, 2.546, 2.547]}, "sum_of_those_bonds'_orders": 1.03, "ligand's_intrinsic_charge_e": -0.37}, {"ligand": "NEt2", "count": 2, "distances_Å": {"Hf–N": 2.042}, "bond_order": 0.99, "relaxed_force_constant_N_per_m": 294, "ligand's_intrinsic_charge_e": -0.29}, {"ligand": "NEt2", "count": 1, "distances_Å": {"Hf–N": 2.063}, "bond_order": 0.92, "relaxed_force_constant_N_per_m": 274, "ligand's_intrinsic_charge_e": -0.35}], "angles_degrees": {"MeCp–Hf–N": [111, 117, 118], "N–Hf–N": [102, 104]}, "centre's_charge_e": {"intrinsic": 1.32, "Bader": 2.38}, "dipole_moment_D": 0.61, "highest_filled_level_eV": -5.46, "orbital_gap_eV": 5.23, "zero_point_energy_kJ_per_mol": 1386.5, "entropy_at_298_K_J_per_mol_K": 770, "strongest_harmonic_infrared_bands_[cm⁻¹,km/mol]": [[1040, 169], [1397, 159], [2986, 147], [3043, 144], [3118, 232]], "atoms_Å": "Hf 0.000 0.000 0.000; C -1.582 -1.912 -0.559; C -0.411 -2.137 -1.323; C -0.324 -2.163 -2.813; C 0.628 -2.423 -0.411; C 0.107 -2.365 0.899; C -1.267 -2.058 0.804; H -2.553 -1.675 -0.965; H 0.711 -2.117 -3.152; H -0.756 -3.088 -3.205; H -0.869 -1.332 -3.265; H 1.652 -2.642 -0.674; H 0.664 -2.530 1.808; H -1.949 -1.927 1.630; C 1.441 -0.200 3.777; C 0.034 -0.002 3.229; N 0.009 0.648 1.937; C 0.088 2.100 2.042; C -1.224 2.763 2.431; H 1.968 0.751 3.874; H 2.025 -0.835 3.108; H 1.417 -0.668 4.765; H -0.554 0.573 3.956; H -0.458 -0.973 3.157; H 0.875 2.385 2.755; H 0.413 2.513 1.080; H -1.591 2.393 3.390; H -1.982 2.558 1.674; H -1.104 3.846 2.516; C 3.277 -0.471 -2.404; C 2.124 0.463 -2.067; N 1.835 0.611 -0.654; C 2.922 1.146 0.140; C 3.340 2.557 -0.247; H 4.227 -0.091 -2.025; H 3.375 -0.579 -3.486; H 3.119 -1.461 -1.973; H 1.217 0.100 -2.567; H 2.318 1.442 -2.530; H 3.803 0.489 0.098; H 2.601 1.143 1.183; H 3.756 2.601 -1.256; H 4.105 2.928 0.438; H 2.486 3.237 -0.206; C -3.458 0.886 -2.105; C -2.705 1.225 -0.825; N -1.266 1.308 -0.970; C -0.823 2.382 -1.841; C -1.211 3.780 -1.379; H -3.351 1.672 -2.854; H -4.525 0.766 -1.905; H -3.082 -0.042 -2.542; H -3.113 2.162 -0.418; H -2.935 0.470 -0.066; H 0.265 2.334 -1.905; H -1.192 2.238 -2.868; H -0.770 4.530 -2.039; H -2.292 3.934 -1.388; H -0.856 3.967 -0.363"}}, {"species": "Hf(MeCp)(NEt2)2", "name": "bis(diethylamido)(methylcyclopentadienyl)hafnium", "formula": "C14H27HfN2", "spin": "doublet", "⟨S²⟩_in_ωB97M-V": 0.752, "starts_relaxed": {"by the learned potential": 52, "by DFT, until clearly higher": 3}, "in_PBE0-D3(BJ)": {"bonds_to_the_centre": [{"ligand": "MeCp", "count": 1, "binds": "by 5 of its 5 possible donor atoms", "distances_Å": {"Hf–C": [2.433, 2.446, 2.472, 2.552, 2.581]}, "sum_of_those_bonds'_orders": 1.25, "ligand's_intrinsic_charge_e": -0.38}, {"ligand": "NEt2", "count": 2, "distances_Å": {"Hf–N": 2.039}, "bond_order": 1.01, "relaxed_force_constant_N_per_m": 294, "ligand's_intrinsic_charge_e": -0.31}], "angles_degrees": {"MeCp–Hf–N": [115, 130], "N–Hf–N": [112]}, "centre's_charge_e": {"intrinsic": 1.0, "Bader": 1.89}, "centre's_intrinsic_spin_population": 0.96, "dipole_moment_D": 0.34, "highest_filled_level_eV": -3.88, "orbital_gap_eV": 3.0, "zero_point_energy_kJ_per_mol": 1017.3, "entropy_at_298_K_J_per_mol_K": 662, "strongest_harmonic_infrared_bands_[cm⁻¹,km/mol]": [[1396, 79], [2960, 212], [2980, 81], [3043, 157], [3122, 160]], "atoms_Å": "Hf 0.000 0.000 0.000; C -1.026 -2.239 -0.206; C -2.023 -1.522 0.503; C -2.499 -1.835 1.881; C -2.480 -0.495 -0.339; C -1.785 -0.566 -1.574; C -0.916 -1.679 -1.505; H -0.509 -3.114 0.159; H -3.253 -2.627 1.856; H -2.953 -0.967 2.359; H -1.679 -2.177 2.514; H -3.223 0.245 -0.082; H -1.946 0.068 -2.432; H -0.245 -2.007 -2.285; C -2.283 3.089 1.121; C -1.737 1.911 1.915; N -0.484 1.409 1.392; C 0.667 2.156 1.892; C 1.058 1.802 3.319; H -3.212 3.463 1.559; H -2.479 2.790 0.089; H -1.569 3.915 1.096; H -2.476 1.108 1.914; H -1.622 2.206 2.966; H 0.481 3.237 1.818; H 1.530 1.961 1.245; H 1.336 0.748 3.381; H 1.906 2.406 3.649; H 0.237 1.973 4.018; C 3.845 -0.771 -0.234; C 2.542 -0.787 -1.019; N 1.761 0.430 -0.929; C 2.365 1.572 -1.563; C 1.373 2.699 -1.771; H 3.649 -0.572 0.821; H 4.520 0.002 -0.606; H 4.360 -1.730 -0.317; H 2.749 -1.033 -2.074; H 1.932 -1.625 -0.632; H 3.217 1.950 -0.977; H 2.783 1.274 -2.538; H 0.942 3.027 -0.822; H 0.551 2.374 -2.414; H 1.856 3.560 -2.236"}}, {"species": "NEt2", "name": "diethylaminyl radical", "formula": "C4H10N", "smiles": "CC[N]CC", "spin": "doublet", "⟨S²⟩_in_ωB97M-V": 0.754}], "run_times": ["search over shapes, conformers and spins, with the learned potential OrbMol-v2, 3 runs (15 to 59 atoms): 29 to 1,624 s each on 4 vCPUs (AMD EPYC).", "PBE0-D3(BJ) relaxations and vibrations, in the DFT code (59 atoms): 1,138 s on 32 vCPUs (AMD EPYC).", "single points in four functionals, with PBE0's charges and bond orders, in the DFT code (59 atoms): 688 s on 32 vCPUs (Intel Xeon).", "PBE0-D3(BJ) relaxations and vibrations, in the DFT code (44 atoms): 8,860 s on 16 vCPUs (AMD EPYC).", "single points in four functionals, with PBE0's charges and bond orders, in the DFT code (44 atoms): 889 s on 16 vCPUs (AMD EPYC).", "PBE0-D3(BJ) relaxations and vibrations, in the DFT code (15 atoms): 48 s on 4 vCPUs (AMD EPYC).", "single points in four functionals, with PBE0's charges and bond orders, in the DFT code (15 atoms): 64 s on 4 vCPUs (AMD EPYC).", "PBE0 single points without and with spin–orbit coupling, in the DFT code (59 atoms): 203 s on 32 vCPUs (Intel Xeon).", "PBE0 single points without and with spin–orbit coupling, in the DFT code (44 atoms): 419 s on 16 vCPUs (AMD EPYC).", "PBE0 single points without and with spin–orbit coupling, in the DFT code (15 atoms): 57 s on 4 vCPUs (AMD EPYC).", "PBE0-D3(BJ) single points of the two unrelaxed fragments, in the DFT code (44 atoms): 50 s on 16 vCPUs (AMD EPYC)."]}